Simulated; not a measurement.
{"formula": "VP3", "space_group": "Imm2", "property": "plasma frequency and Fermi velocity", "method": {"name": "r²SCAN", "program": "The DFT code and BoltzTraP2 26.3.1", "known_error": "In our tests on 28 metals, its plasma frequencies missed the measured ones by 13% in the median and were mostly too high, most of all in the magnets Fe and FeSn, at 1.7 and 2.6 times the measured."}, "notes": ["BoltzTraP2 interpolated the bands from 3932 irreducible k-points. The sums over the Fermi surface are at 300 K, without spin–orbit coupling. The plasma frequency is Drude's, unscreened. All electrons are taken to have one mean free path λ, which isn't calculated. Correlations that make electrons heavier are left out."], "caution": "Some of these results are doubtful; see the notes after them.", "structure": {"cell": {"a": 3.13, "b": 7.501, "c": 4.828}, "sites": [["V", "2a", 0, 0, 0], ["P", "2b", 0, 0.5, 0.1306], ["P", "4d", 0, 0.3152, 0.7926]], "relaxed_in": "r²SCAN", "starting_structure": "a calculated one from the Alexandria database"}, "values": {"plasma_frequency_eV": 0.88, "rms_fermi_velocity_1e5_m_per_s": 2.73, "resistivity_times_mean_free_path_1e-16_ohm_m2": 196, "lowest_plasma_frequency_eV": 0.75, "highest_plasma_frequency_eV": 0.96, "resistivity_times_mean_free_path_along_best_axis_1e-16_ohm_m2": 176, "resistivity_times_mean_free_path_along_worst_axis_1e-16_ohm_m2": 239}, "ground_state": {"method": "r²SCAN", "program": "dft", "energy_above_hull_meV_per_atom": 134, "magnetic_order": "none"}, "notes_on_the_results": {"notes": ["The plasma frequency is 0.96 eV along c, 0.93 along a and 0.75 along b, with a root mean square of 0.88. On their own k-mesh, these sums have 0.056 states per eV and atom at the Fermi level.", "The resistivity times λ is 176 × 10⁻¹⁶ Ω m² along a, 184 along c and 239 along b, with a harmonic mean of 196.", "In this method it has few carriers, whose number rests on a slight overlap of the bands, so these figures are only rough.", "The remaining notes are on the crystal's structure and ground state.", "The ground state's bands, in r²SCAN, touch or overlap only slightly, and that functional can close a real gap."]}, "run_times": {"this_property": ["r²SCAN single point with band energies, 5 runs (4 atoms, 864 k-points): from 12 s (bands at 221 k-points) to 35 s (bands at 320 k-points) on 4 vCPUs (Intel Xeon), summing to 91 s.", "r²SCAN single point with band energies, 3 runs (4 atoms, 864 k-points): from 9 s (bands at 1,513 k-points) to 13 s (bands at 1,966 k-points) on 16 vCPUs (AMD EPYC), summing to 31 s.", "BoltzTraP2, band interpolation and Boltzmann transport, 3 runs (4 atoms, 3 bands): from 4 s (221 irreducible k-points) to 12 s (1,513 irreducible k-points) on 4 vCPUs (Intel Xeon), summing to 20 s.", "BoltzTraP2, band interpolation and Boltzmann transport (4 atoms, 3 bands, 3,932 irreducible k-points): 40 s on 32 vCPUs (AMD EPYC).", "Together these used 37 vCPU-minutes."]}}